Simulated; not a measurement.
{"formula": "Ca3Cu4Si2", "space_group": "C2/m", "property": "orbital make-up of the electronic states", "method": {"name": "r²SCAN, with Löwdin's projections of the states", "program": "our DFT code", "known_error": "In our tests on 61 crystals, our DFT code and VASP agreed within 0.05 eV on a centre and 1 point on a share nine times in ten, but another choice of orbitals often changes a share by 10 to 60% of itself, and typically moves a centre by 0.1 eV, or by 0.3 for an early metal's d and 0.7 for a metal's p."}, "notes": ["Our DFT code projects the states on free atoms' orbitals, made orthogonal by Löwdin's method, and our own script averages over energy, so counts and shares are approximate.", "A shell's centre is the mean energy of the middle 80% of its filled states, over all its element's atoms, and its marks are the means around their 10% and 90% points. Its count includes its share of the bonds, so a formally empty shell has one too.", "Energies are from the Fermi level, and states are counted down to −12 eV, or −17 for Si 3p. A shell may have gaps between its marks, so its centre is a mean and needn't be a level. Weight in a distant band can pull a mark far out, and the centre too.", "Densities of states are of both spins, and are converged to about 5%, except beside narrow peaks and in dips. Those at the Fermi level are averaged over about 0.1 eV, so beside a steep edge they take in its tail.", "The rest of the states lies in shells that aren't named, such as most elements' outer s, or in no orbital, as between the atoms. Most metals' empty p shells aren't projected on, so their neighbours' counts and shares take in part of that weight.", "The empty d shell of Ca is projected on for the shares, and not for the counts.", "The d shell of Ca is wide enough to take in part of the neighbours' states, so its weight at the Fermi level can be too high."], "structure": {"cell": {"a": 10.819, "b": 4.071, "c": 8.548, "beta": 111.47}, "sites": [["Ca", "2a", 0, 0, 0], ["Ca", "4i", 0.3767, 0, 0.3054], ["Cu", "4i", 0.1628, 0, 0.4395], ["Cu", "4i", 0.2776, 0, 0.936], ["Si", "4i", 0.3468, 0, 0.7026]], "relaxed_in": "r²SCAN", "starting_structure": "a calculated one from the Alexandria database"}, "values": {"filled_shells": {"Cu 3d": {"electrons_per_atom": 9.8, "centre_eV": -3.25, "lower_mark_eV": -4.1, "upper_mark_eV": -2.4}, "Si 3p": {"electrons_per_atom": 3.9, "centre_eV": -2.65, "lower_mark_eV": -5.0, "upper_mark_eV": -0.5}}, "states_at_the_fermi_level_per_eV_per_atom": 0.34, "mean_states_per_eV_per_atom_in_ranges_from_the_fermi_level": {"−1.5 to 0 eV": 0.46, "−0.3 to 0 eV": 0.43, "0 to 0.3 eV": 0.38, "0 to 1.5 eV": 0.4}, "shares_at_the_fermi_level_percent": {"Si 3p": 31, "Ca 3d": 29, "Cu 3d": 12, "the rest": 28}, "states_at_the_fermi_level_per_eV_per_atom_of_its_element": {"Ca 3d": 0.29, "Cu 3d": 0.093, "Si 3p": 0.47}}, "ground_state": {"method": "r²SCAN", "program": "our DFT code", "energy_above_hull_meV_per_atom": 50, "magnetic_order": "none"}, "notes_on_the_results": {"notes": ["Within 1.5 eV of the Fermi level the density of states, per eV and atom and averaged over about 0.1 eV, is highest (0.50) at the lower end of that range. Within 1.5 eV of the Fermi level it is lowest (0.33) at +0.05 eV."]}, "run_times": {"this_property": ["Our DFT code, r²SCAN single point with density of states, 2 runs (9 atoms, 10×10×10 k-mesh, 18×18×18 k-mesh for the density of states): 99 s to 1.7 min each on 16 vCPUs (AMD EPYC).", "Of these, the runs added for the analysis of the shells (methods run: r²SCAN) used 26 vCPU-minutes.", "Of these, the runs added for the analysis of the Fermi level (methods run: r²SCAN) used 28 vCPU-minutes.", "A calculation may also rest on runs that weren't added for it."]}}